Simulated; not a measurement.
{"formula": "Sr2YSbO6", "space_group": "Fm-3m", "property": "band gap", "method": {"name": "HSE06, without phonons or spin–orbit coupling, but for the values that name the coupling", "program": "dft"}, "notes": ["The change that spin–orbit coupling makes to the gap is from HSE06 made self-consistent with it.", "The remaining notes are on the crystal's structure and ground state.", "A real form can lie above another if it is made at high pressure or temperature. DFT can also misrank two forms, as r²SCAN puts rutile above anatase, and hcp Co above bcc."], "caution": "The crystal's structure or ground state is in some doubt; see the notes after the results.", "values": {"band_gap_eV": 5.5, "gap_type": "direct", "valence_top_at": "Γ", "conduction_bottom_at": "Γ", "least_direct_gap_eV": 5.5, "band_gap_with_spin_orbit_eV": 5.49, "least_direct_gap_with_spin_orbit_eV": 5.49}, "structure": {"cell": {"a": 8.308}, "sites": [["Sr", "8c", 0.25, 0.25, 0.25], ["Y", "4a", 0, 0, 0], ["Sb", "4b", 0.5, 0.5, 0.5], ["O", "24e", 0.2632, 0, 0]], "relaxed_in": "r²SCAN", "starting_structure": "a calculated one from the Materials Project"}, "ground_state": {"method": "r²SCAN", "program": "dft", "energy_above_hull_meV_per_atom": 48, "band_gap_eV": 4.61, "band_gap_with_spin_orbit_eV": 4.61, "magnetic_order": "none"}, "notes_on_the_results": {"notes": ["The remaining notes are on the crystal's structure and ground state.", "The crystal lies 48 meV per atom above another structure of this formula, one from the Materials Project in space group P2_1/c."], "on_the_method": {"known_error": "In our tests on crystals other than halides to which it gave 4 to 6 eV, HSE06 missed 14 measured band gaps by 0.4 eV on average, nearly always too narrow, and 28 edges of absorption by as much, either way."}}, "run_times": {"this_property": ["HSE06 single point, 2 runs (10 atoms): 7 s (3×3×3 k-mesh) and 9 s (4×4×4 k-mesh) on 16 vCPUs (AMD EPYC).", "HSE06+SOC single point (10 atoms, 3×3×3 k-mesh): 25 s on 16 vCPUs (AMD EPYC).", "Together these used 11 vCPU-minutes."]}}